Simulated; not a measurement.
{"formula": "Cs3Ca2PbF9", "space_group": "P-3m1", "property": "effective masses", "method": {"name": "r²SCAN without spin–orbit coupling or phonons, as the bare bands' conductivity masses, averaged over each edge's carriers at 300 K", "program": "The DFT code and BoltzTraP2 26.3.1"}, "notes": ["A carrier's mass is the harmonic mean over directions.", "The distance to the next band is the least at one k-point, among the states within 0.1 eV of the edge.", "A density-of-states mass gives the effective density of states at 300 K, and can lie under the conductivity mass where a band isn't parabolic.", "Spin–orbit coupling on its heavy atoms can change the masses markedly.", "The remaining notes are on the crystal's structure and ground state.", "Without spin–orbit coupling, the gap in r²SCAN of a halide of Tl or Pb is typically about 10% too narrow.", "With spin–orbit coupling a gap in r²SCAN is usually too narrow, so it needn't be nearer the real one than the gap without."], "caution": "Some of these results are doubtful; see the notes after them.", "structure": {"cell": {"a": 6.526, "c": 8.014}, "sites": [["Cs", "1a", 0, 0, 0], ["Cs", "2d", "1/3", "2/3", 0.334], ["Ca", "2d", "1/3", "2/3", 0.8445], ["Pb", "1b", 0, 0, 0.5], ["F", "3e", 0.5, 0, 0], ["F", "6i", 0.1738, 0.8262, 0.6781]], "relaxed_in": "r²SCAN", "starting_structure": "a calculated one from the Alexandria database"}, "values": {"electron_mass_mₑ": 1.2, "electron_masses_by_direction_mₑ": {"in the ab plane": 1.3, "along c": 0.95}, "electron_density_of_states_mass_mₑ": 1.1, "effective_density_of_conduction_states_at_300_K_per_cm3": 2.7e+19, "conduction_bottom_at": "A", "distance_to_the_next_conduction_band_eV": 0.07, "hole_mass_mₑ": 20, "hole_masses_by_direction_mₑ": {"in the ab plane": 15, "along c": 45}, "hole_density_of_states_mass_mₑ": 16, "effective_density_of_valence_states_at_300_K_per_cm3": 1.7e+21, "valence_top_at": "H", "distance_to_the_next_valence_band_eV": 1.63}, "ground_state": {"method": "r²SCAN", "program": "dft", "energy_above_hull_meV_per_atom": 5, "magnetic_order": "none"}, "notes_on_the_results": {"on_the_method": {"known_error": "We have no test on bands as narrow as its holes', whose masses depend strongly on the functional, and whose real carriers often hop as small polarons."}}, "run_times": {"this_property": ["r²SCAN single point with band energies (15 atoms, 36 k-points, bands at 31 k-points): 14 s on 4 vCPUs (AMD EPYC).", "r²SCAN single point with band energies, 4 runs (15 atoms, 36 k-points): from 8 s (bands at 63 k-points) to 29 s (bands at 320 k-points) on 16 vCPUs (AMD EPYC), summing to 79 s.", "BoltzTraP2, band interpolation and Boltzmann transport (15 atoms, 4 bands, 245 irreducible k-points): 3 s on 4 vCPUs (AMD EPYC).", "Together these used 22 vCPU-minutes."]}}